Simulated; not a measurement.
{"formula": "C6H4AgN5", "space_group": "P-1", "property": "band gap", "method": {"name": "HSE06, without phonons or spin–orbit coupling, but for the values that name the coupling", "program": "dft"}, "notes": ["HSE06's band edges were sought on its k-mesh, at points where the ground state's bands lie at or near their edges, and where its own levels pointed to a narrower gap. So a place that symmetry doesn't fix is usually taken from those bands, and is only rough.", "Coordinates of k are in the reciprocal axes of the conventional cell."], "values": {"band_gap_eV": 4.01, "gap_type": "indirect", "valence_top_at": "near k = (0.48, 0.28, 0.4)", "conduction_bottom_at": "near k = (−0.27, 0.01, 0.41)", "least_direct_gap_eV": 4.07, "least_direct_gap_at": "near k = (0.5, 0, 0.33)", "band_gap_with_spin_orbit_eV": 3.98}, "structure": {"cell": {"a": 6.23, "b": 7.463, "c": 7.937, "alpha": 77.89, "beta": 77.11, "gamma": 67.68}, "sites": [["Ag", "2i", 0.2204, 0.1534, 0.4001], ["C", "2i", 0.008, 0.2815, 0.9505], ["C", "2i", 0.1168, 0.5667, 0.1659], ["C", "2i", 0.12, 0.8022, 0.8978], ["C", "2i", 0.2237, 0.4579, 0.6633], ["C", "2i", 0.2516, 0.2236, 0.9207], ["C", "2i", 0.3616, 0.3111, 0.7734], ["N", "2i", 0.0123, 0.478, 0.3046], ["N", "2i", 0.0296, 0.9153, 0.7568], ["N", "2i", 0.2118, 0.9505, 0.6499], ["N", "2i", 0.3501, 0.7689, 0.8798], ["N", "2i", 0.4024, 0.8628, 0.724], ["H", "2i", 0.3074, 0.5098, 0.1412], ["H", "2i", 0.301, 0.5317, 0.547], ["H", "2i", 0.3521, 0.1131, 1.013], ["H", "2i", 0.4483, 0.7342, 0.2543]], "relaxed_in": "r²SCAN+rVV10", "starting_structure": "a measured one from the Crystallography Open Database"}, "ground_state": {"method": "r²SCAN+rVV10", "program": "dft", "energy_above_hull_meV_per_atom": 303, "band_gap_eV": 2.88, "magnetic_order": "none"}, "notes_on_the_results": {"notes": ["The gap with spin–orbit coupling is HSE06's, less the 0.03 eV that the coupling takes from the gap in r²SCAN on this structure.", "The remaining notes are on the crystal's structure and ground state.", "Its volume ends 7% smaller than in the measured structure from which it began. The calculation leaves out thermal and zero-point expansion."], "on_the_method": {"known_error": "In our tests on crystals other than halides to which it gave 4 to 6 eV, HSE06 missed 14 measured band gaps by 0.4 eV on average, nearly always too narrow, and 28 edges of absorption by as much, either way."}}, "run_times": {"this_property": ["HSE06 single point with band energies (32 atoms, 36 k-points, bands at 9 k-points): 39 s on 16 vCPUs (AMD EPYC).", "r²SCAN single point, 2 runs (32 atoms): 6 s (36 k-points) and 12 s (120 k-points) on 16 vCPUs (AMD EPYC).", "r²SCAN single point with band energies, 3 runs (32 atoms, 36 k-points): from 9 s (bands at 45 k-points) to 16 s (bands at 129 k-points) on 16 vCPUs (AMD EPYC), summing to 34 s.", "r²SCAN+SOC single point with band energies (32 atoms, 36 k-points, with a search for the band edges over many further k-points): 19 s on 16 vCPUs (AMD EPYC).", "Together these used 29 vCPU-minutes.", "Of these, the runs added for a study of the band edges with spin–orbit coupling (methods run: r²SCAN, r²SCAN+SOC) used 19 vCPU-minutes.", "A calculation may also rest on runs that weren't added for it."]}}